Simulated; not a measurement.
{"material": "amorphous Ga₀.₇Nb₀.₃O₁.₈ on monolayer MoS₂", "family": "amorphous insulators on monolayer channels", "design": {"channel": "MoS2", "host": "Ga", "guest": "Nb", "share": 0.3, "nitrogen": 0}, "what": "one cell of amorphous Ga₀.₇Nb₀.₃O₁.₈", "formula": "Ga28Nb12O72", "method": "Quenched from the melt with the learned potential PET-MAD, which also gave the vibrations, and relaxed with its cell in r²SCAN (our DFT code). The gap with vibrations is from one snapshot, so its difference from the gap at rest is noisy. A gap is at Γ. It passes over one filled level for every 20 anions, and up to as many empty ones that are spread over fewer than ten atoms. The optical permittivity is from r²SCAN in VASP.", "check_against_measurements": {"summary": "This method failed its check, against 20 barriers for holes by photoemission on MoS₂ and WS₂ of one or more layers. A change of insulator was 1.31 eV off (root mean square), where 0.5 was allowed and predicting no change gives 1.28. The values were 1.0 eV off, and the worst, one each of TiO₂ and ZnO, 2.5 eV. Three changes of channel on silica were 0.95 eV off, against 0.57. Six conduction edges by internal photoemission were from 0.4 eV too low to 1.4 eV too high. These figures are from before hydrogen was tethered to the anions in the melt. The channel's gap, which the barrier for electrons subtracts, is unchecked, as are the density, the permittivity and the bonds.", "properties": {}}, "caveats": ["By our own rule, a cell is partly crystallised if its cations' strongest Bragg peak is over half a perfect crystal's. Glassy ones have 0.15 to 0.4 of it, and some lie between.", "The hybrid's gaps of these glasses can miss those of real films by about 2 eV either way. Silica's is 9.9 eV against a measured 8.9 (Afanas'ev and Stesmans, 2000)."], "quench_ps": 14.4, "partly_crystallised": false, "density_g_cm3": 3.788, "optical_permittivity_zz": 2.939, "gap_ev": {"r2scan": 3.702, "hse06": 4.808, "dielectric_dependent_pbe0": 6.453, "dielectric_dependent_pbe0_with_vibrations": 6.355}, "cations": {"Ga": {"anions_around": 4.286, "median_bond_angstrom": 1.866}, "Nb": {"anions_around": 5.083, "median_bond_angstrom": 1.886}}, "largest_force_left_ev_angstrom": 0.039, "structure_from_learned_potential": {"lattice_angstrom": [[12.221, 0.0, 0.0], [0.0, 12.221, 0.0], [0.0, 0.0, 12.221]], "sites_fractional": [["Nb", 0.0648, 0.032, 0.3893], ["Ga", 0.9318, 0.9437, 0.7677], ["O", 0.0971, 0.9461, 0.7979], ["Ga", 0.8323, 0.8939, 0.302], ["O", 0.037, 0.4701, 0.337], ["O", 0.4416, 0.1644, 0.3482], ["Nb", 0.3476, 0.3311, 0.8955], ["Nb", 0.3297, 0.082, 0.2901], ["Nb", 0.6019, 0.1858, 0.0602], ["O", 0.9011, 0.3131, 0.8616], ["Ga", 0.8002, 0.6055, 0.0804], ["O", 0.6247, 0.584, 0.5118], ["O", 0.0831, 0.8212, 0.0171], ["O", 0.1789, 0.6131, 0.9965], ["O", 0.3606, 0.9407, 0.2445], ["O", 0.6973, 0.247, 0.9407], ["O", 0.0999, 0.7354, 0.7849], ["O", 0.0353, 0.2771, 0.153], ["O", 0.0766, 0.427, 0.7966], ["Nb", 0.5604, 0.5492, 0.3774], ["O", 0.4785, 0.4197, 0.3672], ["O", 0.5264, 0.8352, 0.1186], ["O", 0.3041, 0.7434, 0.8459], ["Nb", 0.72, 0.2572, 0.5548], ["O", 0.0341, 0.406, 0.5602], ["Ga", 0.6223, 0.3297, 0.8301], ["O", 0.0517, 0.2332, 0.3861], ["O", 0.1191, 0.6415, 0.434], ["O", 0.6929, 0.8531, 0.3109], ["O", 0.8882, 0.0014, 0.3929], ["O", 0.4992, 0.0914, 0.0113], ["Ga", 0.2115, 0.6507, 0.1513], ["Nb", 0.9593, 0.4467, 0.9071], ["Ga", 0.2022, 0.4482, 0.0499], ["O", 0.2394, 0.3049, 0.0056], ["O", 0.3344, 0.1565, 0.8949], ["Ga", 0.8072, 0.9947, 0.0503], ["Ga", 0.3762, 0.8708, 0.112], ["O", 0.0152, 0.633, 0.6063], ["Ga", 0.7588, 0.5474, 0.5686], ["Ga", 0.9439, 0.6723, 0.7278], ["Nb", 0.5863, 0.7704, 0.9811], ["O", 0.2363, 0.5087, 0.1795], ["O", 0.8904, 0.9407, 0.6307], ["O", 0.3233, 0.9684, 0.0074], ["O", 0.3264, 0.9574, 0.7736], ["Ga", 0.018, 0.1352, 0.1155], ["O", 0.8788, 0.5426, 0.1849], ["O", 0.8858, 0.9216, 0.1561], ["Ga", 0.6802, 0.0906, 0.7275], ["Ga", 0.8247, 0.4984, 0.3125], ["O", 0.9185, 0.9445, 0.9277], ["O", 0.7143, 0.0861, 0.581], ["O", 0.6988, 0.0869, 0.1128], ["Ga", 0.6108, 0.7665, 0.2288], ["Ga", 0.8367, 0.189, 0.9065], ["O", 0.5158, 0.6758, 0.3055], ["Ga", 0.0623, 0.7527, 0.3545], ["Ga", 0.7272, 0.5643, 0.8327], ["O", 0.5622, 0.2701, 0.1805], ["Ga", 0.9787, 0.7957, 0.142], ["O", 0.8481, 0.3457, 0.314], ["O", 0.5467, 0.0567, 0.7844], ["O", 0.8081, 0.5935, 0.7033], ["O", 0.0468, 0.0539, 0.2373], ["O", 0.2228, 0.5252, 0.6139], ["O", 0.4981, 0.3053, 0.9163], ["O", 0.0279, 0.0854, 0.5302], ["O", 0.6243, 0.4698, 0.797], ["O", 0.1475, 0.2534, 0.6286], ["Ga", 0.0702, 0.9526, 0.9468], ["Ga", 0.3388, 0.6424, 0.9558], ["O", 0.89, 0.1283, 0.0338], ["O", 0.6748, 0.6884, 0.1085], ["O", 0.4913, 0.659, 0.955], ["O", 0.6395, 0.2598, 0.4294], ["O", 0.2345, 0.7847, 0.6159], ["Ga", 0.0744, 0.6949, 0.9282], ["O", 0.2989, 0.3535, 0.755], ["Ga", 0.0083, 0.5321, 0.4785], ["Ga", 0.2629, 0.115, 0.0222], ["O", 0.6504, 0.2444, 0.7061], ["Ga", 0.5297, 0.2836, 0.3277], ["O", 0.8991, 0.7172, 0.0338], ["Ga", 0.864, 0.0491, 0.5376], ["O", 0.0476, 0.4399, 0.0219], ["O", 0.7049, 0.7019, 0.8904], ["O", 0.1113, 0.7416, 0.2111], ["O", 0.9251, 0.7709, 0.2932], ["Ga", 0.8273, 0.8008, 0.9242], ["O", 0.8582, 0.5571, 0.4506], ["O", 0.3267, 0.7293, 0.0923], ["Nb", 0.2232, 0.8345, 0.7581], ["O", 0.6767, 0.5112, 0.2956], ["O", 0.8078, 0.0814, 0.8058], ["O", 0.971, 0.6004, 0.8623], ["O", 0.3325, 0.4832, 0.9469], ["Nb", 0.1614, 0.3977, 0.6751], ["O", 0.1149, 0.0804, 0.0108], ["O", 0.5011, 0.878, 0.9074], ["Ga", 0.1642, 0.6587, 0.5793], ["O", 0.2837, 0.1515, 0.1656], ["O", 0.8713, 0.2149, 0.5416], ["Ga", 0.0264, 0.2446, 0.538], ["O", 0.808, 0.5074, 0.9559], ["O", 0.0944, 0.8867, 0.4112], ["O", 0.7197, 0.8894, 0.983], ["Nb", 0.4305, 0.0145, 0.8722], ["O", 0.8852, 0.7959, 0.7869], ["O", 0.2189, 0.0758, 0.3932], ["Nb", 0.9963, 0.3348, 0.2887], ["O", 0.7489, 0.3995, 0.5822]]}, "structure_after_r2scan": {"lattice_angstrom": [[12.596, 0.17, -0.262], [0.17, 12.009, -0.246], [-0.262, -0.246, 12.24]], "sites_fractional": [["Nb", 0.0636, 0.0464, 0.3848], ["Ga", 0.8814, 0.9582, 0.7809], ["O", 0.1403, 0.9502, 0.8229], ["Ga", 0.8434, 0.8939, 0.2933], ["O", 0.0349, 0.4565, 0.3452], ["O", 0.4417, 0.1673, 0.3517], ["Nb", 0.3478, 0.3375, 0.9015], ["Nb", 0.3333, 0.0841, 0.2864], ["Nb", 0.6039, 0.1934, 0.054], ["O", 0.8997, 0.3156, 0.8503], ["Ga", 0.7981, 0.599, 0.0825], ["O", 0.6328, 0.5789, 0.5069], ["O", 0.0721, 0.8079, 0.0075], ["O", 0.1875, 0.6046, 0.9801], ["O", 0.365, 0.9388, 0.2424], ["O", 0.6971, 0.262, 0.9406], ["O", 0.0944, 0.7385, 0.7647], ["O", 0.0813, 0.289, 0.1571], ["O", 0.078, 0.4367, 0.8125], ["Nb", 0.5693, 0.5447, 0.3704], ["O", 0.4784, 0.4235, 0.3618], ["O", 0.5287, 0.8338, 0.1187], ["O", 0.2968, 0.7394, 0.8471], ["Nb", 0.7208, 0.2527, 0.5584], ["O", 0.0294, 0.4112, 0.5726], ["Ga", 0.6104, 0.3325, 0.8312], ["O", 0.0696, 0.2408, 0.4163], ["O", 0.104, 0.6475, 0.448], ["O", 0.7064, 0.8621, 0.2973], ["O", 0.8926, 0.0005, 0.3941], ["O", 0.511, 0.0871, 0.0117], ["Ga", 0.2083, 0.6395, 0.1333], ["Nb", 0.9526, 0.4543, 0.9015], ["Ga", 0.1599, 0.3994, 0.0902], ["O", 0.2371, 0.3094, 0.9971], ["O", 0.3375, 0.1462, 0.8985], ["Ga", 0.8219, 0.0031, 0.0498], ["Ga", 0.3814, 0.8617, 0.1111], ["O", 0.983, 0.648, 0.5993], ["Ga", 0.7652, 0.5408, 0.5622], ["Ga", 0.9264, 0.683, 0.7278], ["Nb", 0.5864, 0.7685, 0.9799], ["O", 0.2222, 0.4995, 0.1796], ["O", 0.913, 0.9507, 0.6435], ["O", 0.3363, 0.9564, 0.0012], ["O", 0.3508, 0.9484, 0.7593], ["Ga", 0.0282, 0.1499, 0.1083], ["O", 0.8683, 0.5231, 0.1832], ["O", 0.9046, 0.9295, 0.1555], ["Ga", 0.6685, 0.0942, 0.7212], ["Ga", 0.8231, 0.4728, 0.3066], ["O", 0.9266, 0.9598, 0.9272], ["O", 0.7218, 0.0803, 0.5836], ["O", 0.7146, 0.1038, 0.0978], ["Ga", 0.6203, 0.7675, 0.2263], ["Ga", 0.8314, 0.2041, 0.9103], ["O", 0.5358, 0.677, 0.3014], ["Ga", 0.065, 0.7475, 0.3475], ["Ga", 0.7199, 0.5608, 0.8226], ["O", 0.5625, 0.267, 0.1819], ["Ga", 0.9823, 0.7881, 0.1356], ["O", 0.8658, 0.3218, 0.3037], ["O", 0.5443, 0.0635, 0.7789], ["O", 0.7999, 0.5937, 0.7025], ["O", 0.0123, 0.1188, 0.2512], ["O", 0.1915, 0.5391, 0.6363], ["O", 0.4986, 0.2937, 0.9167], ["O", 0.0353, 0.0803, 0.5292], ["O", 0.6122, 0.4726, 0.7945], ["O", 0.1239, 0.2522, 0.6615], ["Ga", 0.0717, 0.945, 0.948], ["Ga", 0.3395, 0.6389, 0.9538], ["O", 0.8998, 0.1484, 0.0324], ["O", 0.6746, 0.6821, 0.1056], ["O", 0.4876, 0.6666, 0.9511], ["O", 0.6412, 0.2606, 0.4314], ["O", 0.2174, 0.7986, 0.614], ["Ga", 0.092, 0.6884, 0.9034], ["O", 0.2949, 0.3539, 0.7598], ["Ga", 0.0045, 0.5334, 0.4826], ["Ga", 0.2693, 0.0984, 0.0177], ["O", 0.6449, 0.2479, 0.702], ["Ga", 0.5298, 0.2818, 0.3278], ["O", 0.8868, 0.7115, 0.042], ["Ga", 0.8731, 0.0439, 0.5393], ["O", 0.0261, 0.4465, 0.0273], ["O", 0.6972, 0.6997, 0.8876], ["O", 0.1098, 0.7265, 0.2037], ["O", 0.9293, 0.7646, 0.2836], ["Ga", 0.8187, 0.7877, 0.9303], ["O", 0.8558, 0.5371, 0.4456], ["O", 0.327, 0.7195, 0.095], ["Nb", 0.2358, 0.8463, 0.7592], ["O", 0.6777, 0.4825, 0.2955], ["O", 0.7885, 0.0833, 0.8147], ["O", 0.9651, 0.6129, 0.8596], ["O", 0.3633, 0.4839, 0.9402], ["Nb", 0.1553, 0.4025, 0.6917], ["O", 0.1244, 0.067, 0.0288], ["O", 0.5165, 0.8819, 0.902], ["Ga", 0.1307, 0.6777, 0.6057], ["O", 0.2958, 0.1516, 0.1587], ["O", 0.8717, 0.2075, 0.5472], ["Ga", 0.0175, 0.2475, 0.5569], ["O", 0.8062, 0.5102, 0.9451], ["O", 0.0936, 0.8967, 0.3732], ["O", 0.7306, 0.8939, 0.9897], ["Nb", 0.4404, 0.0169, 0.8682], ["O", 0.8566, 0.8051, 0.7899], ["O", 0.2146, 0.0806, 0.3702], ["Nb", 0.0114, 0.3148, 0.2982], ["O", 0.7573, 0.3939, 0.5922]]}, "run_times": ["r²SCAN and HSE06 on the channel in our DFT code, 2 runs (3 to 12 atoms): 8 to 30 s each on 16 vCPUs (AMD EPYC, Intel Xeon).", "melt, quench and vibrations of the glass with PET-MAD, 6 runs (112 atoms): 2,828 to 3,188 s each on 4 vCPUs (AMD EPYC).", "r²SCAN relaxation of the glass in our DFT code, 6 runs (112 atoms): 239 to 652 s each on 16 vCPUs (AMD EPYC).", "levels of the glass in our DFT code, once with HSE06 and twice with dielectric-dependent PBE0, 6 runs (112 atoms): 345 to 724 s each on 16 vCPUs (AMD EPYC, Intel Xeon).", "melt and quench of the film with PET-MAD, 16 runs (135 atoms): 1,476 to 3,249 s each on 4 vCPUs (AMD EPYC, Intel Xeon).", "relaxation of the sheet on the film with PET-MAD and D3, 16 runs (171 atoms): 397 to 659 s each on 4 vCPUs (AMD EPYC, Intel Xeon).", "r²SCAN+rVV10 relaxation of the stack in our DFT code, 16 runs (171 atoms): 58 to 159 s each on 16 vCPUs (AMD EPYC, Intel Xeon)."]}